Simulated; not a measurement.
{"formula": "K2NaAlO3", "space_group": "Cmme", "property": "phonon spectrum", "method": {"name": "harmonic phonons by finite displacements in r²SCAN", "program": "The DFT code for the forces and phonopy 4.13 for the interpolation, with our own scripts for the force constants and sums", "known_error": "In our tests of r²SCAN on insulators without moments, the highest optical frequency at Γ, without any longitudinal shift, was typically 1.3% from the measured one (91 crystals) and the entropy at 298 K 1.2% (62), with nine in ten within about 6 and 4%, but one soft polar mode was 30% too low."}, "notes": ["The force constants are from frozen waves at 6 distinct wavevectors, on a superlattice that is at least 11 Å across.", "The LO–TO splitting is from Born charges and ε∞ found by perturbation theory with r²SCAN.", "The optical frequencies at Γ are without the shift of the longitudinal modes.", "The sums over the modes are given whether or not the crystal survives to each temperature, and leave out anharmonicity and thermal expansion.", "An instability between the calculated wavevectors could be missed, as could a weak one to a uniform strain.", "The Debye temperature is that of a Debye spectrum with the same mean frequency, and can lie far from the usual one, which rests on the sound waves.", "The dispersion's lines are in the reciprocal axes of the conventional cell, and run from Γ up to the wave that doubles the primitive cell. A point with * is interpolated, which is least sure for the lowest branches, and can make a real mode imaginary. At ζ = 0 the longitudinal modes have their shift for that direction.", "Wavevectors q are in the reciprocal axes of the conventional cell. After ≡ comes the shortest equivalent one.", "The remaining notes are on the crystal's structure and ground state.", "The gap in r²SCAN is typically 20 to 30% too narrow, by our tests."], "structure": {"cell": {"a": 5.886, "b": 10.966, "c": 6.58}, "sites": [["K", "4a", 0.25, 0, 0], ["K", "4g", 0, 0.25, 0.3509], ["Na", "4b", 0.25, 0, 0.5], ["Al", "4g", 0, 0.25, 0.842], ["O", "4e", 0.25, 0.25, 0], ["O", "8m", 0, 0.115, 0.6965]], "relaxed_in": "r²SCAN", "starting_structure": "a calculated one, made by putting other elements into a structure from the Materials Project or the Crystallography Open Database and relaxing it with the learned potential PET-OMat"}, "values": {"has_imaginary_modes": false, "highest_frequency_cm-1": 837, "optical_frequencies_at_gamma_cm-1": [60, 63, 90, 104, 110, 112, 143, 155, 178, 182, 189, 193, 198, 205, 209, 216, 217, 227, 237, 255, 258, 266, 273, 273, 317, 336, 363, 368, 403, 419, 436, 457, 545, 674, 731, 738, 740, 743, 806], "highest_longitudinal_frequency_at_gamma_cm-1": 837, "frequencies_at_zone_boundary_cm-1": {"q = (1, 0, 0) ≡ (0, 1, 0)": [45, 86, 86, 90, 98, 109, 111, 130, 136, 136, 141, 169, 182, 195, 196, 197, 208, 213, 221, 221, 223, 225, 232, 242, 273, 282, 303, 307, 328, 334, 367, 404, 419, 467, 470, 551, 680, 730, 734, 743, 805, 805], "q = (0, 0, 1/2)": [51, 60, 77, 77, 100, 103, 110, 137, 137, 151, 156, 158, 164, 178, 186, 194, 201, 213, 217, 224, 226, 231, 236, 246, 274, 281, 290, 319, 353, 364, 368, 408, 436, 453, 457, 543, 717, 731, 738, 738, 743, 836], "q = (1/2, 1/2, 1/2)": [64, 64, 101, 101, 132, 132, 133, 133, 147, 147, 174, 174, 185, 185, 197, 197, 205, 205, 212, 212, 230, 230, 248, 248, 288, 288, 303, 303, 312, 312, 381, 381, 426, 426, 519, 519, 702, 702, 751, 751, 799, 799], "q = (1/2, 1/2, 0)": [72, 72, 98, 98, 115, 115, 128, 128, 152, 152, 170, 170, 184, 184, 189, 189, 203, 203, 219, 219, 230, 230, 249, 249, 283, 283, 299, 299, 317, 317, 406, 406, 424, 424, 513, 513, 698, 698, 750, 750, 805, 805], "q = (1, 0, 1/2) ≡ (0, 1, 1/2)": [76, 85, 87, 88, 89, 99, 106, 156, 161, 162, 165, 168, 183, 188, 190, 194, 202, 204, 209, 225, 227, 229, 237, 246, 269, 269, 276, 290, 320, 333, 363, 414, 445, 462, 476, 548, 672, 736, 743, 746, 781, 812]}, "dispersion_cm-1": {"(ζ, 0, 0)": {"ζ = 0": [0, 0, 0, 63, 69, 90, 104, 110, 128, 143, 155, 178, 182, 193, 198, 202, 205, 209, 216, 217, 237, 255, 257, 258, 266, 273, 273, 317, 336, 363, 368, 419, 437, 457, 467, 545, 674, 731, 738, 740, 805, 806], "ζ = 1/2*": [64, 85, 93, 100, 107, 115, 124, 148, 149, 150, 169, 171, 179, 183, 185, 195, 200, 205, 206, 231, 235, 237, 241, 246, 280, 293, 298, 299, 314, 317, 405, 406, 412, 436, 503, 525, 696, 706, 733, 762, 798, 812], "ζ = 1": [45, 86, 86, 90, 98, 109, 111, 130, 136, 136, 141, 169, 182, 195, 196, 197, 208, 213, 221, 221, 223, 225, 232, 242, 273, 282, 303, 307, 328, 334, 367, 404, 419, 467, 470, 551, 680, 730, 734, 743, 805, 805]}, "(0, ζ, 0)": {"ζ = 0": [0, 0, 0, 60, 63, 90, 110, 112, 119, 143, 155, 178, 182, 189, 193, 205, 207, 209, 216, 217, 227, 237, 255, 266, 273, 273, 317, 318, 336, 363, 368, 403, 419, 448, 457, 545, 674, 738, 740, 743, 805, 806], "ζ = 1/2*": [40, 51, 69, 85, 86, 91, 116, 118, 132, 139, 149, 172, 178, 183, 190, 196, 208, 209, 216, 222, 224, 236, 242, 270, 280, 285, 287, 314, 331, 351, 367, 404, 419, 458, 464, 548, 677, 735, 736, 743, 805, 806], "ζ = 1": [45, 86, 86, 90, 98, 109, 111, 130, 136, 136, 141, 169, 182, 195, 196, 197, 208, 213, 221, 221, 223, 225, 232, 242, 273, 282, 303, 307, 328, 334, 367, 404, 419, 467, 470, 551, 680, 730, 734, 743, 805, 805]}, "(0, 0, ζ)": {"ζ = 0": [0, 0, 0, 60, 63, 90, 104, 110, 112, 149, 155, 178, 182, 189, 193, 198, 209, 214, 216, 217, 227, 237, 258, 266, 273, 273, 291, 317, 362, 363, 368, 403, 437, 446, 457, 545, 715, 731, 738, 740, 743, 837], "ζ = 1/4*": [38, 50, 63, 66, 85, 100, 103, 106, 119, 155, 160, 167, 175, 177, 186, 202, 207, 213, 219, 220, 224, 238, 253, 260, 273, 277, 278, 322, 359, 365, 366, 405, 436, 448, 458, 544, 716, 731, 738, 739, 743, 837], "ζ = 1/2": [51, 60, 77, 77, 100, 103, 110, 137, 137, 151, 156, 158, 164, 178, 186, 194, 201, 213, 217, 224, 226, 231, 236, 246, 274, 281, 290, 319, 353, 364, 368, 408, 436, 453, 457, 543, 717, 731, 738, 738, 743, 836]}}, "density_of_states": {"bin_width_cm-1": 50, "percent_of_modes": [0, 9, 13, 15, 19, 8, 7, 3, 5, 3, 3, 0, 0, 2, 6, 4, 3]}, "mean_frequency_cm-1": 308, "mean_frequency_by_element_cm-1": {"K": 146, "Na": 214, "Al": 475, "O": 393}, "debye_temperature_of_the_mean_frequency_K": 591, "widest_gap_cm-1": 121, "branch_groups": [{"branches": 36, "range_cm-1": [0, 551], "kinetic_energy_percent": {"O": 39, "K": 33, "Na": 17, "Al": 11}}, {"branches": 6, "range_cm-1": [672, 837], "kinetic_energy_percent": {"O": 68, "Al": 31}}], "zero_point_energy_meV_per_atom": 57.3, "vibrational_free_energy_meV_per_atom": {"50 K": 57, "100 K": 55, "200 K": 43, "298 K": 23, "600 K": -76, "1000 K": -265}, "vibrational_entropy_J_per_K_mol_atoms": {"50 K": 1.6, "100 K": 6.4, "200 K": 15.9, "298 K": 23.4, "600 K": 38.8, "1000 K": 51.1}, "isochoric_heat_capacity_J_per_K_mol_atoms": {"50 K": 3.8, "100 K": 10.2, "200 K": 17.1, "298 K": 20.2, "600 K": 23.4, "1000 K": 24.4}, "isochoric_specific_heat_at_298_K_J_per_g_K": 0.804, "mean_on_site_force_constant_N_per_m": {"K": 57, "Na": 68, "Al": 435, "O": 191}, "rms_displacement_along_one_axis_at_298_K_Å": {"K": 0.122, "Na": 0.106, "Al": 0.072, "O": 0.1}, "rms_displacement_along_one_axis_at_0_K_Å": {"K": 0.059, "Na": 0.062, "Al": 0.044, "O": 0.062}, "rms_displacement_by_axis_at_298_K_Å": {"K": {"a": 0.12, "b": 0.135, "c": 0.108}, "Na": {"a": 0.101, "b": 0.108, "c": 0.11}, "Al": {"a": 0.069, "b": 0.078, "c": 0.069}, "O": {"a": 0.103, "b": 0.1, "c": 0.096}}}, "ground_state": {"method": "r²SCAN", "program": "dft", "energy_above_hull_meV_per_atom": 0, "magnetic_order": "none"}, "notes_on_the_results": {"notes": ["The zone's boundary is listed only where a wave doubles the cell. The softest mode there has 72% of its kinetic energy on K and 19% on O, and moves the atoms mostly along a. K moves furthest."]}, "run_times": {"this_property": ["r²SCAN single point, 17 runs (14 atoms, 4×4×4 k-mesh): 14 to 26 s each on 4 vCPUs, summing to 6.3 min.", "r²SCAN single point, 45 runs (28 atoms, 32 k-points): 7 to 14 s each on 16 vCPUs, summing to 6.9 min.", "r²SCAN DFPT permittivity and Born charges with their ground state (14 atoms, 48 k-points, further k-points of its own for the field's response): 7 s on 16 vCPUs (AMD EPYC).", "phonopy, phonon spectrum and thermal properties from given force constants (14 atoms): 7 s on 4 vCPUs (Intel Xeon).", "phonopy, phonon density of states from given force constants (14 atoms): 3 s on 4 vCPUs (Intel Xeon).", "phonopy, phonon dispersion from given force constants (14 atoms): 1 s on 4 vCPUs (Intel Xeon).", "Together these used 2.3 vCPU-hours."]}}